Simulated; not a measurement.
{"formula": "ZrTe3O8", "space_group": "Ia-3", "property": "relaxed structure and ground state", "method": {"name": "r²SCANh", "program": "dft", "in_general": "The crystal is relaxed with density functional theory in a plane-wave PAW code, using r²SCANh, a hybrid of r²SCAN with a tenth of exact exchange, with spin. DFT starts from a learned potential's guess (PET-MAD or PET-OMat) where that lies near the starting structure, and from the starting structure too where the guess goes far. A few collinear magnetic orders are tried wherever a moment survives, and the relaxation keeps the starting symmetry unless such an order lowers it. All this is at 0 K, for perfectly ordered crystals, without zero-point energy, spin–orbit coupling, a Hubbard U or long-range dispersion forces. Here r²SCAN relaxes each crystal first and searches its magnetic orders. r²SCANh then relaxes it again on a coarser k-mesh, and its energy is corrected to the usual mesh by the change that r²SCAN shows between the two. That leaves an error of about 2 meV per atom in an insulator, and up to 20 in a metal. Where both functionals give a crystal no moments and a gap of over 0.15 eV, and r²SCAN shows that the coarser mesh displaces its structure, that is corrected in the same way."}, "values": {"volume_Å3_per_atom": 15.33, "density_g_per_cm3": 5.44, "formation_energy_eV_per_atom": -1.739, "band_gap_eV": 5.05, "least_direct_gap_eV": 5.05, "magnetic_order": "none"}, "structure": {"cell": {"a": 11.374}, "sites": [["Zr", "8a", 0, 0, 0], ["Te", "24d", 0.2019, 0, 0.25], ["O", "16c", 0.1659, 0.1659, 0.1659], ["O", "48e", 0.0635, 0.14, 0.5987]], "relaxed_in": "r²SCANh", "starting_structure": "a measured one from the Crystallography Open Database", "before_relaxation": {"space_group": "Ia-3", "cell": {"a": 11.308}, "sites": [["Zr", "8a", 0, 0, 0], ["Te", "24d", 0.2064, 0, 0.25], ["O", "16c", 0.1707, 0.1707, 0.1707], ["O", "48e", 0.0621, 0.138, 0.6035]]}}, "measured": ["Measured at an unlisted temperature: a = 11.308 Å (Zeitschrift für Kristallographie - New Crystal Structures 218, 293, 2003; COD 8100418). The relaxed volume is 1.8% larger. In the measured cell, the relaxed fractional coordinates put every atom within 0.10 Å of its measured place."], "notes_on_the_results": {"notes": ["Relaxed ZrTe₃O₈: space group Ia-3, 48 atoms in the primitive cell, 15.33 Å³ per atom, 5.44 g/cm³", "Neighbours: Zr has 6 O at 2.08 Å [ZrO₆ octahedron]. Te has 4 O (2 at 1.86 and 2 at 2.15 Å, the nearest two 102° apart). O1 has 3 Te at 2.15 Å. O2 has 1 Te at 1.86 Å and 1 Zr at 2.08 Å (Te–O–Zr 136°).", "Formation energy: −1.739 eV per atom, from ω-Zr (space group P6/mmm; r²SCANh puts this form 13 meV per atom lower than hcp Zr), trigonal Te (space group P3_121) and O₂ molecules.", "Magnetism: no moments.", "r²SCAN had relaxed the crystal to 15.40 Å³ per atom.", "Band gap (r²SCANh): 5.05 eV, direct, at Γ. On this structure r²SCAN's gap is 4.32 eV, and direct."]}, "run_times": {"this_calculation": ["The learned potential PET-MAD, first guess at the structure, which DFT may not use (48 atoms): 19 s on 4 vCPUs (AMD EPYC).", "r²SCAN single point, 3 runs (48 atoms): from 10 s (4×4×4 k-mesh) to 21 s (3×3×3 k-mesh, spin-polarised) on 16 vCPUs (Intel Xeon), summing to 43 s.", "r²SCAN single point (48 atoms, 2×2×2 k-mesh): 9 s on 4 vCPUs (AMD EPYC).", "r²SCAN relaxation (48 atoms, 3×3×3 k-mesh, 7 steps): 9 s on 16 vCPUs (AMD EPYC).", "r²SCANh relaxation (48 atoms, 2×2×2 k-mesh, 5 steps): 60 s on 16 vCPUs (AMD EPYC).", "r²SCAN single point with band energies, 2 runs (48 atoms, 3×3×3 k-mesh): 7 s (bands at 2 k-points) and 21 s (bands at 25 k-points) on 16 vCPUs.", "r²SCANh single point (48 atoms, 2×2×2 k-mesh): 18 s on 16 vCPUs (Intel Xeon).", "Together these used 44 vCPU-minutes."]}}